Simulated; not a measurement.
{"formula": "VMo2Mn5B2", "space_group": "P4/mbm", "property": "magnetic ground state among collinear orders", "method": {"name": "r²SCAN", "program": "dft", "known_error": "On metals of V to Ni other than oxides and halides in our tests, it told rightly whether a magnet has a net moment or is an antiferromagnet in 82 of 96, made strong magnets' net moments 14% too large on average, and gave moments to 13 of 22 that have no magnetic order. Its competing phases and elements may have used any of our builds. Put on one zero, their energies agreed within 0.13 meV per atom in nine of ten, but about one magnetic run in fifty ended in another state."}, "notes": ["The moments are spins alone, and a site's is that within a sphere whose radius is about 0.4 of its atom's shortest bond.", "A label such as Mn1 counts that element's sites, in the structure's order.", "The polarisation is averaged over about 0.1 eV.", "Moments that are too large can reverse the polarisation's sign, as they do in iron.", "In our tests r²SCAN made most magnetic metals' net moments too large, a few by over half. A weak moment can be several times too large, and even a large one may not be real."], "caution": "Some of these results are doubtful; see the notes after them.", "values": {"magnetic_order": "ferrimagnetic", "kind_of_order_is_decided_in_this_method": true, "net_moment_μB_per_formula_unit": 5.85, "magnetisation_T": 0.6, "site_moments_μB": {"V": -1.39, "Mo": -0.45, "Mn1": -0.6, "Mn2": 2.27, "B": -0.12}, "spin_polarisation_at_fermi_level_percent": 1, "list_of_orders": [{"order": "the ground state's order (spins opposed in all of the Mn2–V pairs at 2.47 Å, all of the Mn1–Mn2 pairs at 2.50 Å and none of the Mn1–Mn1 pairs at 3.11 Å)", "energy_meV_per_magnetic_atom": -21}, {"order": "spins opposed in all of the Mn2–V pairs at 2.47 Å, half of the Mn1–Mn2 pairs at 2.50 Å and none of the Mn1–Mn1 pairs at 3.11 Å", "energy_meV_per_magnetic_atom": -2.1}, {"order": "Mn opposed to V (spins opposed in all of the Mn2–V pairs at 2.47 Å, none of the Mn1–Mn2 pairs at 2.50 Å and none of the Mn1–Mn1 pairs at 3.11 Å)", "energy_meV_per_magnetic_atom": 0}]}, "structure": {"cell": {"a": 8.527, "c": 3.108}, "sites": [["V", "2a", 0, 0, 0], ["Mo", "4g", 0.1742, 0.6742, 0], ["Mn", "2c", 0, 0.5, 0.5], ["Mn", "8j", 0.0673, 0.2144, 0.5], ["B", "4g", 0.3797, 0.8797, 0]], "relaxed_in": "r²SCAN", "starting_structure": "a calculated one from the Alexandria database"}, "ground_state": {"method": "r²SCAN", "program": "dft", "energy_above_hull_meV_per_atom": 158}, "notes_on_the_results": {"notes": ["By their coarse meshes of k-points, the list's energies can be several meV off.", "Spins are opposed in all of the Mn2–V pairs at 2.47 Å and in all of the Mn1–Mn2 pairs at 2.50 Å.", "This is the lowest state found from 74 collinear starts. The list's distances and energies, per V or Mn atom, are from rougher runs with fewer k-points, on one structure close to the final one. With the two compared states relaxed and with the full k-points, this state lies 15.6 meV per V or Mn atom below the state that parallel spins led to. Some spins of a parallel start turned over by themselves, so there is no relaxed parallel state to compare with. The list leaves out further states, from +85 up."]}}